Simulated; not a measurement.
{"property": "XPS core-level shifts at a defect", "host": "4H-SiC", "formula": "SiC", "space_group": "P6_3mc", "defect": "Mg on a site of Si next to Ti on a site of Si", "symbol": "Mg_Si–Ti_Si(-2)", "charge": -2, "series": ["Core-level shifts of Mg in 4H-SiC", "Core-level shifts of Ti in 4H-SiC", "Core-level shifts of the host's atoms around a guest on a site of Si next to Ti on a site of Si in 4H-SiC"], "method": "Every value is calculated by DFT, and not measured, in the plane-wave PAW program VASP 6.6.1. The cell has 160 sites, on a lattice from r²SCAN in our DFT code, with one mean-value k-point, a cutoff of 410 eV and the PAW files C, Mg_GW, Si_GW and Ti_sv. The start is the lowest state of this charge in an earlier search of many sites, shapes and spins, in r²SCAN and HSE06. Its relaxation is in the meta-GGA r²SCAN, as a closed shell. That state's bonds, charges and core levels are used to choose at most three atoms, within 5.5 Å of the defect. On that structure, r²SCAN, the screened hybrid HSE06 and the GGA PBEsol give each one's binding energy as the difference of two total energies (ΔSCF), without and with a whole core hole. Its electron leaves the cell, the valence electrons relax, and the atoms and the other core electrons are held. The hole has no spin, and there is no spin–orbit coupling. Such an energy holds a constant of the PAW file, so only its shift is given, from a reference in the same supercell. Our own code aligns each cell with the perfect one by its far atoms' core levels, and takes out the potential of a charged defect's images, as Kumagai and Oba's point charges (Phys. Rev. B 89, 195205) in the crystal's calculated static permittivity. Bader charges are from critic2, with the smooth valence density summed in the whole density's basins, so they can differ from all-electron ones. The warm-ups start from neutral atoms' density, which in a charged cell draws a harmless warning from VASP's mixer (BRMIX).", "definitions": "A positive shift is to a higher binding energy. It's that between two peaks of one sample, with one Fermi level, in the limit of few defects. A defect that moves the Fermi level also moves all the peaks together, which isn't counted. A charged defect's own potential is counted, with no screening by free carriers or by a nearby defect of the other sign. The initial-state part is from the Kohn–Sham core level in the ground state, and the screening part is the rest, which is negative where the electrons screen the hole better than at the reference. The final state is the one that an SCF with a closed shell reached, and there are no satellites, widths or intensities. Few atoms lie beside a dilute defect, so a shift doesn't show that its peak could be seen. A small v is a vacancy.", "lab_check": "This method missed its lab check, whose mark was a mean miss of 25%. On 36 shifts of a host's atom with one or two known bonds changed, r²SCAN's mean miss was 0.63 eV, or 56% of the measured shifts' mean size (59% in HSE06 and 52% in PBEsol). Of the 34 that were measured at 0.3 eV or more, it gave 33 the right sign and 1 almost no shift, but it gave the smaller shift of Si–H in silicon the wrong sign. All are lines of O, C, Si, Ge or As, so no metal's line was checked, and none was measured at a lone defect in a bulk crystal. They are of the same bond at a surface, at an interface or in a film, where its strain, screening and charge differ. Our shift was too large in 13 of the 14 where our defect was charged (mostly O–H), and too small in 15 of the 22 where it was neutral. On 6 shifts between two forms of a guest, mostly in heavily doped or implanted samples, r²SCAN's mean miss was 2.55 eV (89%), with every sign right. Most of that miss is from two shifts in SiO₂ between forms of opposite charge, which it made about 2.5 times too large.", "known_error": "In our tests in r²SCAN, a cell about twice as large moved 35 shifts at 16 charged defects by a mean 0.02 eV (1.5% of their mean size) and at most 0.08, and 12 shifts at 6 neutral ones by a mean 0.04 eV (6%) and at most 0.15, at a deep defect in silicon. A cutoff of 600 eV with harder PAW files for the light elements moved 20 shifts by a mean 0.01 eV (0.7%). Like atoms' core levels in the perfect cells differ by up to 0.04 eV, and mostly by under 0.01, so a shift of under 0.1 eV means little. Searching 61 defects again, with three times the random moves, found a lower state at 7 of their 183 stable charges (4%).", "notes": ["In our test on one pair of gas molecules, the frozen core of this PAW file for Mg made the Mg 2p shift 13% larger than all-electron ΔSCF's in PySCF."], "lines": [{"line": "Mg 2p", "atom": "Mg1", "which": "the defect's own Mg", "neighbours_in_r²SCAN": "4 C at 2.08 to 2.09 Å", "Bader_charge_in_r²SCAN_e": 1.56, "against": "the line of Mg_Si(-2) in the same crystal", "shift_eV": {"r²SCAN": 0.14, "HSE06": 0.15, "PBEsol": 0.14}, "agreement_between_methods": "The three methods agree on the sign. They span 0.01 eV, or 7% of their mean size.", "parts_in_r²SCAN_eV": {"initial_state": 0.17, "screening": -0.03}, "alignment_and_images_included_in_r²SCAN_eV": 0.03, "reference_sites_in_r²SCAN": [{"neighbours": "4 C at 2.08 to 2.10 Å", "Bader_charge_e": 1.56}]}, {"line": "Ti 2p", "atom": "Ti2", "which": "the defect's own Ti", "neighbours_in_r²SCAN": "4 C at 1.91 to 2.04 Å", "Bader_charge_in_r²SCAN_e": 1.74, "against": "the line of Ti_Si(0) in the same crystal", "shift_eV": {"r²SCAN": -1.13, "HSE06": -1.13, "PBEsol": -1.1}, "agreement_between_methods": "The three methods agree on the sign. They span 0.03 eV, or 3% of their mean size.", "parts_in_r²SCAN_eV": {"initial_state": -1.16, "screening": 0.03}, "alignment_and_images_included_in_r²SCAN_eV": -0.69, "reference_sites_in_r²SCAN": [{"neighbours": "4 C at 2.00 to 2.02 Å", "Bader_charge_e": 1.77}]}, {"line": "C 1s", "atom": "C3", "which": "the C whose bonds the defect changes most, or one of several such, which is on or near a site of its own, 1.9 Å from the nearest part of the defect", "neighbours_in_r²SCAN": "2 Si at 1.80 to 1.81 Å, 1 Ti at 1.91 Å and 1 Mg at 2.09 Å", "Bader_charge_in_r²SCAN_e": -2.4, "against": "the line of C on the same kind of site in the perfect crystal", "shift_eV": {"r²SCAN": -2.2, "HSE06": -2.2, "PBEsol": -2.08}, "shift_from_the_mean_line_of_all_its_sites_eV": {"r²SCAN": -2.22, "HSE06": -2.23, "PBEsol": -2.1}, "agreement_between_methods": "The three methods agree on the sign. They span 0.12 eV, or 6% of their mean size.", "parts_in_r²SCAN_eV": {"initial_state": -1.95, "screening": -0.25}, "alignment_and_images_included_in_r²SCAN_eV": -0.68, "reference_sites_in_r²SCAN": [{"is_this_atom's": true, "share": 0.5, "neighbours": "4 Si at 1.88 to 1.90 Å", "Bader_charge_e": -2.73, "shift_from_the_mean_eV": -0.03}, {"share": 0.5, "neighbours": "4 Si at 1.89 Å", "Bader_charge_e": -2.73, "shift_from_the_mean_eV": 0.03}]}], "structure_in_r²SCAN": {"shape": "One Mg lies on a 4-fold site of Si, with 4 C at 2.08 to 2.09 Å. One Ti lies on a 4-fold site of Si, with 4 C at 1.91 to 2.04 Å. Those two atoms are 3.09 Å apart. The site of Si that holds Mg is of kind 1 of 2, which has 4 C at 1.88 to 1.89 Å in the perfect crystal. The site of Si that holds Ti is of kind 1 of 2, which has 4 C at 1.88 to 1.89 Å in the perfect crystal.", "largest_force_eV_per_Å": 0.02, "triplet_above_the_closed_shell_at_this_structure_and_k_point_eV": 2.64, "nearest_and_most_shifted_atoms": {"columns": "atom, x, y and z (Å from the defect's middle), Bader charge (e), and initial-state shift (eV; C 1s, Mg 2p, Si 2p and Ti 2p) from its own site in the perfect crystal, or for one of the defect's own atoms from its reference", "rows": ["Mg1 0.770 1.337 0.016 +1.56 +0.17", "Ti2 -0.770 -1.336 -0.015 +1.74 -1.16", "C3 0.859 -0.620 -0.703 -2.40 -1.95", "C4 -0.763 -3.261 -0.636 -2.55 -1.06", "C5 -2.431 -0.374 -0.657 -2.56 -1.17", "C6 -0.760 -1.338 2.024 -2.56 -1.09", "C7 -0.939 2.301 -0.667 -2.76 -1.97", "C8 2.484 2.303 -0.660 -2.75 -1.91", "C9 0.775 1.321 2.108 -2.76 -1.87", "Si10 -0.785 3.971 0.014 +2.75 -0.93", "Si11 0.788 -0.470 -2.501 +2.74 -0.89", "Si12 -0.761 -3.137 -2.492 +2.73 -0.57", "Si13 2.329 3.975 0.017 +2.75 -0.91", "Si14 2.334 2.220 -2.469 +2.74 -0.92", "Si15 -0.790 2.221 -2.475 +2.74 -0.94", "Si16 -2.330 -0.434 -2.508 +2.73 -0.65", "Si17 -2.331 1.365 0.007 +2.76 -1.00"]}, "references": {"Mg_Si(-2)": "One Mg lies on a 4-fold site of Si, with 4 C at 2.08 to 2.10 Å. The site of Si that holds Mg is of kind 1 of 2, which has 4 C at 1.88 to 1.89 Å in the perfect crystal.", "Ti_Si(0)": "One Ti lies on a 4-fold site of Si, with 4 C at 2.00 to 2.02 Å. The site of Si that holds Ti is of kind 1 of 2, which has 4 C at 1.88 to 1.89 Å in the perfect crystal."}, "primitive_cell_Å": ["3.0779 0.0000 0.0000", "-1.5390 2.6655 0.0000", "0.0000 0.0000 10.0772"], "supercell_matrix": [[0, 4, 0], [2, -1, -1], [-5, -2, 0]], "nearest_image_Å": 12.3}, "run_times": ["r²SCAN relaxation in VASP, with core levels and a triplet's single point, 3 runs (160 atoms): 411 to 731 s each on 16 vCPUs (AMD EPYC).", "r²SCAN relaxation of the perfect cell in VASP, with core levels and Bader charges (160 atoms): 369 s on 16 vCPUs (AMD EPYC).", "r²SCAN single point in VASP, and its Bader charges in critic2, 4 runs (160 atoms): 202 to 319 s each on 16 vCPUs (AMD EPYC).", "r²SCAN single points without a core hole and with each, in VASP, from a semilocal warm-up, 4 runs (160 atoms): 727 to 1,520 s each on 16 vCPUs (AMD EPYC, Intel Xeon).", "HSE06 single point without a core hole, in VASP, from a semilocal warm-up, 4 runs (160 atoms): 464 to 671 s each on 16 vCPUs (AMD EPYC).", "HSE06 single point with a core hole, in VASP, from a semilocal warm-up, 7 runs (160 atoms): 558 to 1,632 s each on 16 vCPUs (AMD EPYC, Intel Xeon).", "PBEsol single points without a core hole and with each, in VASP, from a semilocal warm-up, 4 runs (160 atoms): 136 to 720 s each on 16 vCPUs (AMD EPYC, Intel Xeon).", "PBEsol single point without a core hole, in VASP, from a semilocal warm-up (160 atoms): 72 s on 16 vCPUs (AMD EPYC)."]}